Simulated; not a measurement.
{"formula": "Ca3Mg2Cu2As4", "space_group": "P-3m1", "property": "lattice thermal conductivity", "of": {"temperature_K": 300}, "method": {"name": "the phonons' Boltzmann equation with three-phonon, four-phonon and isotope scattering, and wave-like tunnelling between branches, on forces from r²SCAN", "program": "The DFT code, phono3py 4.13 and FourPhonon 1.3, with our own scripts for the force constants", "known_error": "In our test of r²SCAN near 300 K on 44 crystals that are bonded in three dimensions, it lay typically 13% above single crystals' measured values and 50% above polycrystals', and one in ten was off by a factor of 2."}, "notes": ["The crystal is taken as perfectly ordered, and any mixing of its elements on one kind of site, as in a solid solution, would usually lower the conductivity, and greatly if their masses differ widely.", "The conductivity is a mean over directions, for the perfect lattice as it is at 0 K, whether or not that survives to this temperature.", "The force constants were fitted to the forces in 92 randomly displaced supercells, with Born charges found by perturbation theory with r²SCAN.", "The strongest bonds set the cubic forces' share, which says little of a loosely held atom.", "The carriers' medians are weighted by the heat that each mode carries, and that of the free path needn't be the product of the other two. These medians follow whichever modes still carry the heat, so more scattering can raise them.", "Branches are counted from the lowest at each wavevector.", "The phonons' mesh has 675 wavevectors, and a listed mode's share of the heat is that of all its equivalent wavevectors together. The modes nearest Γ also stand for the longer waves that the mesh misses, so their shares, and those of the lowest frequencies, depend on the mesh.", "Tunnelling between branches is in the conductivity, and is left out of the shares of the heat and of the medians.", "An element's sites are numbered in the order in which the structure lists them.", "Wavevectors q are in the reciprocal axes of the conventional cell."], "values": {"conductivity_W_per_m_K": 4.0, "conductivity_by_axis_W_per_m_K": {"a": 4.8, "b": 4.8, "c": 2.4}, "isotopically_pure_conductivity_W_per_m_K": 4.0, "conductivity_in_100_nm_grains_W_per_m_K": 2.9, "conductivity_by_axis_within_one_100_nm_grain_W_per_m_K": {"a": 3.6, "b": 3.6, "c": 1.5}, "frequency_below_which_heat_is_carried_in_100_nm_grains_cm-1": {"50%": 82, "90%": 145}, "percent_of_heat_by_the_lowest_three_branches_in_100_nm_grains": 44, "lattice_thermal_diffusivity_mm2_per_s": 2.2, "isochoric_heat_capacity_MJ_per_m3_K": 1.83, "heat_carriers": {"median_free_path_nm": 22, "median_speed_km_per_s": 2.7, "median_lifetime_ps": 7.3, "percent_of_heat_capacity_that_carries_half_the_heat": 1.5}, "frequency_below_which_heat_is_carried_cm-1": {"50%": 67, "90%": 131}, "percent_of_heat_by_frequency_cm-1": {"0 to 40": 29, "40 to 60": 15, "60 to 80": 14, "80 to 100": 19, "100 to 120": 9, "120 to 140": 5, "140 to 160": 3, "160 to 180": 1, "over 180": 4}, "percent_of_heat_by_branch": {"1": 16, "2": 18, "3": 21, "4": 6, "5": 8, "6": 4, "7 to 33": 28}, "modes_that_carry_the_most_heat": [{"branch": 3, "at": "q = (1/15, 0, 0)", "equivalent_wavevectors": 6, "frequency_cm-1": 34, "speed_km_per_s": 5.6, "lifetime_ps": 38, "percent_of_heat": 7.7}, {"branch": 2, "at": "q = (1/15, 0, 0)", "equivalent_wavevectors": 6, "frequency_cm-1": 20, "speed_km_per_s": 3.2, "lifetime_ps": 52, "percent_of_heat": 3.6}, {"branch": 3, "at": "q = (0, 0, 1/3)", "equivalent_wavevectors": 2, "frequency_cm-1": 34, "speed_km_per_s": 4.4, "lifetime_ps": 44, "percent_of_heat": 2.9}, {"branch": 1, "at": "q = (0, 1/15, 1/3)", "equivalent_wavevectors": 6, "frequency_cm-1": 29, "speed_km_per_s": 2.9, "lifetime_ps": 46, "percent_of_heat": 2.8}, {"branch": 1, "at": "q = (1/15, 0, 1/3)", "equivalent_wavevectors": 6, "frequency_cm-1": 29, "speed_km_per_s": 2.9, "lifetime_ps": 45, "percent_of_heat": 2.7}, {"branch": 5, "at": "q = (1/15, 1/15, 1/3)", "equivalent_wavevectors": 12, "frequency_cm-1": 66, "speed_km_per_s": 4.8, "lifetime_ps": 7.4, "percent_of_heat": 1.8}, {"branch": 3, "at": "q = (1/15, 1/15, 0)", "equivalent_wavevectors": 6, "frequency_cm-1": 58, "speed_km_per_s": 5.1, "lifetime_ps": 13, "percent_of_heat": 1.8}, {"branch": 2, "at": "q = (1/15, 0, 1/3)", "equivalent_wavevectors": 6, "frequency_cm-1": 30, "speed_km_per_s": 3.0, "lifetime_ps": 28, "percent_of_heat": 1.8}], "heat_capacity_weighted_anharmonic_linewidth_percent_of_frequency": 1.2, "cubic_forces_at_classical_thermal_displacements_percent_of_harmonic": 20, "four_phonon_percent_of_heat_carrying_phonons_scattering": 7, "tunnelling_percent_of_conductivity": 4}, "structure": {"cell": {"a": 4.235, "c": 15.069}, "sites": [["Ca", "1a", 0, 0, 0], ["Ca", "2c", 0, 0, 0.2604], ["Mg", "2d", "1/3", "2/3", 0.4369], ["Cu", "2d", "1/3", "2/3", 0.8689], ["As", "2d", "1/3", "2/3", 0.1302], ["As", "2d", "1/3", "2/3", 0.6195]], "relaxed_in": "r²SCAN", "starting_structure": "a calculated one, made by putting other elements into a structure from the Materials Project or the Crystallography Open Database and relaxing it with the learned potential PET-OMat"}, "ground_state": {"method": "r²SCAN", "program": "dft", "energy_above_hull_meV_per_atom": 10, "magnetic_order": "none"}, "notes_on_the_results": {"notes": ["The conductivity would be 8% higher without four-phonon scattering, and 1% lower in the relaxation-time approximation.", "Our own correction for the longest sound waves, which phono3py's mesh samples poorly, gives 11% of the conductivity.", "The grains' walls are taken to scatter every phonon. The conductivity in grains includes 0.18 W/(m K) of tunnelling, which was calculated again with the walls' scattering added to the modes' widths. The values by axis within one grain include tunnelling.", "Tunnelling isn't calculated again for the mean values without four-phonon scattering and with one isotope of each element, but is held at 0.17 W/(m K).", "By the fitted force constants, the lowest optical mode at Γ is 62 cm⁻¹, moving the atoms mostly perpendicular to c, with 45% of its kinetic energy on As (38% on As1), 38% on Cu and 15% on Ca (15% on Ca2); and the lowest mode of the waves that double the cell, at A, is 34 cm⁻¹, moving the atoms mostly perpendicular to c, with 43% of its kinetic energy on As (40% on As1), 36% on Cu and 21% on Ca (12% on Ca1). Under 40 cm⁻¹ the fit can be off by tens of cm⁻¹, and can hide a weak instability. A mode can be low because its atoms are heavy, so these shares needn't show which atom is held most loosely.", "A separate calculation of its harmonic spectrum, by frozen waves, found no imaginary mode at its own wavevectors.", "The remaining notes are on the crystal's structure and ground state.", "At its size, the gap in r²SCAN is typically 20 to 40% too narrow, by our tests, and can be under half the real one."]}, "run_times": {"this_property": ["Drawing of randomly displaced supercells: 1 s on 4 vCPUs (AMD EPYC).", "r²SCAN single point, 68 runs: from 7 s (44 atoms, 8 k-points) to 44 s (55 atoms, 24 k-points) on 16 vCPUs (AMD EPYC), summing to 17 min.", "r²SCAN single point, 28 runs: from 22 s (33 atoms, 8 k-points) to 35 s (44 atoms, 6 k-points) on 4 vCPUs (AMD EPYC), summing to 13 min.", "r²SCAN DFPT permittivity and Born charges with their ground state (11 atoms, 144 k-points, 432-point k-mesh for the density and further k-points of its own for the field's response): 96 s on 16 vCPUs (AMD EPYC).", "phono3py and FourPhonon, phonon Boltzmann transport with three-phonon scattering and randomly sampled four-phonon processes, after a fit of force constants to given forces (11 atoms, 675 three-phonon q-points): 2.6 min on 16 vCPUs (AMD EPYC).", "Together these used 6.5 vCPU-hours."]}}